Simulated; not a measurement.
{"property": "adsorption energy beyond DFT", "adsorbate": "Cl", "adsorbate_name": "chlorine atom", "adsorbate_formula": "Cl", "surface": "bare W(110)", "series": ["Adsorption of single atoms on bare W(110), changing the element", "Adsorption of Cl on the close-packed faces of bare metals, changing the metal", "Adsorption of Cl on the metals, nitrides and oxides that meet in selective deposition, changing the surface"], "definition": "The energy of the slab with one adsorbate, less those of the relaxed clean slab and the free adsorbate, so that a negative one means binding. It has no zero-point, thermal or spin–orbit term.", "slab": "The slab was cut from the bulk crystal, with 4 atomic layers. The lowest 2 are held at the bulk's places. Its cell has 64 W, and one adsorbate on one side, which is 0.88 per nm².", "structures": "A value beyond DFT is from single points on r²SCAN+rVV10's lattice and structures, and not at its own minimum. The structure with the adsorbate is the lowest found in which it stays whole, from poses that learned potentials proposed. It is bonded to 3 W of the surface, in a hollow with no atom of the next layer beneath it.", "methods": {"RPA": "Exact exchange and the RPA's correlation on PBEsol's orbitals, with PAW, cutoffs of 570 eV for the orbitals and 200 eV for the response, and the DFT code's own corrections for that cutoff and for the mesh. It takes the whole slab, without spin, in a cell 22 Å high, with a shifted 2×2 mesh, and the free adsorbate in a box, spin-polarised, with 1 unpaired electron. The slab has Fermi–Dirac smearing of 0.1 eV.", "the functionals": "Plane-wave PAW DFT, with a dipole correction and Gaussian smearing of 0.2 eV, extrapolated to none. r²SCAN+rVV10 relaxed the slabs at a cutoff of 570 eV with a Γ-centred 3×3 mesh. rev-vdW-DF2, vdW-DF2 and RPBE each relaxed the lowest structure and its references again, with no search of its own (so a looser form may be lower in it) and with the slab scaled to its own lattice, at 510 eV (570 for vdW-DF2). The free adsorbate is in a box, at Γ with 0.01 eV of smearing. The DFT code's cutoffs are the middle of a smooth edge, and its single points have its search for lower electronic states. The slab's runs have no spin, and that with the adsorbate was tested for a magnetic state."}, "known_errors": {"beyond DFT": "This sort of face and adsorbate is unchecked against measurements. Against 14 measured energies of H, O, I, CH₃, CO and NO on late transition metals, RPA erred by 0.12 eV (6%) on average, which met our marks; r²SCAN+rVV10 erred by 0.54 eV (27%) in the same cases. In tests of convergence alone, a finer mesh or a higher response cutoff moved the RPA by 0.01 eV (1%) on average.", "the functionals": "Against 21 measured energies of atoms, CH₃, CO and NO on late transition metals, most at a higher coverage than ours, r²SCAN+rVV10 failed our check. It missed them by 0.55 eV on average (23% of their mean), always binding too strongly, and changes between like cases by 0.14 eV (38%). The other methods' errors in the energies were 20% in rev-vdW-DF2, 8% in vdW-DF2 and 8% in RPBE. For CO and NO alone r²SCAN+rVV10's error was 51%, and it put CO on another site on 4 of 5 metals where it is measured on top. None of those adsorbates had Cl. Against the RPA on its own structures, on Cu, Ru, Mo and TiN, r²SCAN+rVV10 bound molecules more strongly by 0.42 eV on average (44%, in 38 cases), and atoms and radicals by 0.45 eV (12%, in 17). rev-vdW-DF2 did so by 21% and 13%. In 70 random cases, two searches that were at least as thorough as this one differed by over 0.05 eV in five (by up to 1.2 eV, or about 50%), and in a sixth only one of them found a minimum with the molecule whole. So a lower structure is missed in a few per cent or more. In 25 cases, 1.3 to 2 times the area moved the energy by 0.02 eV on average (1%), and 0.19 at most. On ten metallic faces two more held layers moved CO's and O's energies by 0.06 eV on average (2%), and by 0.13 at most."}, "doubts": ["Some of these results are doubtful; see the notes after them."], "adsorption_energy_eV": {"RPA": -3.82, "r²SCAN+rVV10": -4.43, "rev-vdW-DF2": -4.26, "vdW-DF2": -3.65, "RPBE": -3.72}, "agreement": "All the methods agree on the sign.", "structure": {"about": "In Å, from the slab's nearest atom, with z along the outward normal.", "cell_ang": [[10.951, 0.0, 0.0], [-3.65, 10.325, 0.0], [0.0, 0.0, 24.0]], "adsorbate": ["Cl -1.31 0.93 1.89"], "nearest_atoms_of_the_slab": ["W 0.00 0.00 0.00", "W -0.98 2.65 0.01", "W -2.83 0.04 0.00", "W -3.76 2.66 -0.03", "W -1.88 -2.55 -0.04", "W 1.78 2.62 -0.04", "W -1.88 1.33 -2.17", "W 0.85 -2.54 -0.03", "W 2.68 0.05 -0.03", "W -0.97 -1.25 -2.18"]}, "notes_on_the_results": {"doubts": ["The RPA's value includes a correction of +0.15 eV for its mesh, which may be too coarse."]}, "run_times": ["the RPA on PBEsol's orbitals, in the DFT code, 2 runs (64 to 65 atoms): 196 to 197 s each on one H200.", "the RPA on PBEsol's orbitals, for the free adsorbate, in the DFT code (1 atoms): 16 s on one H200."]}